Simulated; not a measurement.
{"formula": "Co4N", "space_group": "Pm-3m", "property": "surface energy and work function", "of": {"face": "(1 0 0)", "terminations": ["2 Co, with Co2N at 1.85 Å beneath it as cut", "Co2N, with 2 Co at 1.85 Å beneath it as cut"]}, "method": {"name": "r²SCAN on a slab", "program": "dft", "known_error": "In our r²SCAN tests on four faces of Fe and Ni, work functions were 0.25 to 1.0 eV too low, and Fe's mean surface energy matched measurement; other magnets' are untested."}, "notes": ["The slab was started in the crystal's magnetic order, and no other was tried at the face.", "The surface stress is rough: in our test on one face of a metal, it went from 0.8 to 1.9 N/m with the mesh and the thickness.", "The moments are sizes, for each element's outermost atoms, however deep those lie. Each is within a sphere whose radius is about 0.4 of its atom's shortest bond, so a change in that bond at the face changes the value by that alone.", "The cut breaks 58.3 Co–Co (2.62 Å) and 7.3 Co–N (1.85 Å) bonds per nm², for the two new faces together.", "The slab's two sides differ, so its energy and stress are their means, and any pair of numbers is in the order of the terminations.", "The slab is bare and stoichiometric. A learned potential (PET-OMat) chose its cut and starting positions, from which r²SCAN relaxed it, with its middle held. A reconstruction may have been missed, and no other thickness was tried.", "The remaining notes are on the crystal's structure and ground state.", "r²SCAN can give a metal moments that are too large, or that the real one lacks, and can choose the wrong order.", "r²SCAN puts the magnetic metals Cr, Fe and Co too low in energy beside many of their compounds, so this crystal's energy above the hull may be too high."], "structure": {"cell": {"a": 3.704}, "sites": [["Co", "1a", 0, 0, 0], ["Co", "3c", 0, 0.5, 0.5], ["N", "1b", 0.5, 0.5, 0.5]], "relaxed_in": "r²SCAN", "starting_structure": "a calculated one from the Materials Cloud three-dimensional crystals database, as copied in the data set Massive Atomic Diversity", "slab": {"atoms": 15, "thickness_A": 11.1, "surface_cell": {"a": 3.7, "b": 3.7, "gamma": 90.0}}}, "values": {"mean_surface_energy_J_per_m2": 1.82, "work_function_eV": [4.71, 4.33], "mean_tensile_surface_stress_averaged_over_directions_N_per_m": 2.5, "outer_atoms_move_out_from_slab_middle_A": [{"Co": -0.04}, {"Co": -0.17, "N": 0.12}], "moment_within_spheres_of_topmost_atoms_μB": [{"Co": {"least": 1.85, "greatest": 2.18}}, {"Co": 1.8}], "their_moment_within_spheres_in_the_crystal_μB": [{"Co": {"least": 1.57, "greatest": 2.15}}, {"Co": 1.57}]}, "ground_state": {"method": "r²SCAN", "program": "dft", "energy_above_hull_meV_per_atom": 94, "magnetic_order": "ferromagnetic"}, "run_times": {"this_property": ["The learned potential PET-OMat, first guess at the structure, which DFT may not use (5 atoms): 7 s on 4 vCPUs (AMD EPYC).", "The learned potential PET-OMat, screening and relaxations of candidate slabs, 3 runs (at most 96 atoms): from 37 s (1 face) to 2.8 min (7 faces) on 16 vCPUs, summing to 4.0 min.", "r²SCAN relaxation in a fixed cell, 4 runs (spin-polarised, cell with vacuum): from 1.9 min (15 atoms, 100 k-points, 6 steps) to 74 min (40 atoms, 40 k-points, 15 steps) on 16 vCPUs (AMD EPYC), summing to 87 min.", "r²SCAN relaxation in a fixed cell (50 atoms, 28 k-points, spin-polarised, cell with vacuum, 12 steps): 93 min on 32 vCPUs (Intel Xeon).", "r²SCAN single point, 6 runs (spin-polarised): from 3.0 min (25 atoms, 121 k-points, cell with vacuum) to 19 min (40 atoms, 90 k-points, cell with vacuum) on 16 vCPUs, summing to 48 min.", "r²SCAN single point, 3 runs (5 atoms, spin-polarised): from 47 s (4,050 k-points) to 3.4 min (3,751 k-points) on 4 vCPUs (AMD EPYC), summing to 6.6 min.", "r²SCAN single point (20 atoms, 165 k-points, spin-polarised, cell with vacuum): 7.2 min on 32 vCPUs (AMD EPYC).", "Together these used 91 vCPU-hours.", "These runs were for 5 cuts of its faces together."]}}